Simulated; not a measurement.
{"formula": "Cu2CdSiTeSe3", "space_group": "Cm", "property": "point defect", "of": {"defect": "Si vacancy"}, "method": {"name": "HSE06 supercell at one k-point, with the atoms held where r²SCAN left them after a search in PBEsol, and corrected for its size", "program": "VASP 6.6.1, with our DFT code for the band gap and the permittivities, and pydefect 0.10.1 for the correction", "known_error": "This sort of defect wasn't checked systematically, but donors' levels deeper than 0.1 eV were 0.3 eV from measured ones on average, and anion vacancies' 0.5 eV."}, "notes": ["Charges from +2 to −4 were calculated, in a supercell of 48 atoms whose images lie 10.7 Å apart. There, at one mean-value k-point, away from Γ, VASP relaxed 43 defect structures with PBEsol, and then, with r²SCAN, the best at each charge that the defect held. A relaxation stops, often at its first step in the second functional, once it is predicted to gain under 4 meV more in the first or 8 meV in the second, and that gain is counted. One that runs out of steps may have up to 50 meV left. The size correction (after Kumagai and Oba) uses a static permittivity of 11.2 to 12.0 by axis.", "At a charge of −2 or above, the vacancy's holes can bond the anions around it in many ways. So further starting structures brought those anions together, or moved one towards the empty site. The most promising new structures, if any, were also relaxed in r²SCAN, and count where it finds them clearly lower. A still lower one isn't ruled out.", "The remaining notes are on the crystal's structure and ground state.", "r²SCAN puts Cu's and Ag's filled d levels too high, so such a compound's gap is typically 0.6 to 1.1 eV too narrow, and can close."], "caution": "Some of these results are doubtful; see the notes after them.", "structure": {"cell": {"a": 8.287, "b": 8.237, "c": 6.878, "beta": 126.03}, "sites": [["Cu", "4b", 0, 0.2373, 0], ["Cd", "2a", 0.4943, 0, 0.4776], ["Si", "2a", 0.9767, 0, 0.4798], ["Te", "2a", 0.3524, 0, 0.7599], ["Se", "2a", 0.8913, 0, 0.7448], ["Se", "4b", 0.3576, 0.2779, 0.2237]], "relaxed_in": "r²SCAN", "starting_structure": "a calculated one from the Open Quantum Materials Database"}, "values": {"host_band_gap_eV": 1.37, "stable_charges": null, "transition_levels": [{"charges": "+2/+1", "above_valence_band_eV": 0.6, "below_conduction_band_eV": 0.78}, {"charges": "+1/-1", "above_valence_band_eV": null, "below_conduction_band_eV": null}, {"charges": "-1/-2", "above_valence_band_eV": 0.82, "below_conduction_band_eV": 0.55}]}, "ground_state": {"method": "r²SCAN", "program": "our DFT code", "energy_above_hull_meV_per_atom": 21, "magnetic_order": "none"}, "notes_on_the_results": {"notes": ["VASP then ran HSE06 on six of the defect's structures and on the perfect cell, with the atoms held. Those are the states that were stable in r²SCAN or might become so, and the hybrid hasn't tested any other charge. The valence-band top is the perfect cell's highest level, moved by r²SCAN's step from its k-point to the true top, and the gap of 1.4 eV is HSE06's by our DFT code. These values leave out spin–orbit coupling, which narrows the ground state's gap by 0.06 eV.", "At a charge of 0 it was run only without spin, between two states that have spin. So a lower state there may have been missed, and the level that skips it isn't settled.", "As the Fermi level rises through the gap, the defect's charge seems to go from +2 to +1, then −1, then −2. (+2/+1) lies 0.60 eV above the valence-band top and 0.78 eV below the conduction-band bottom. (+1/−1) isn't settled, and came out 0.64 eV above the valence-band top and 0.73 eV below the conduction-band bottom. It takes more than one electron at once (negative U), and there the charge 0 lies 0.36 eV higher. (−1/−2) lies 0.82 eV above the valence-band top and 0.55 eV below the conduction-band bottom.", "Counting from the valence-band top, the study from r²SCAN's energies, in the same gap, has (+2/0) at 0.19 eV; (0/−1) at 0.69 eV; (−1/−2) at 1.08 eV. Not all of that study's levels are settled.", "At a charge of −2, with two unpaired electrons and 43% of the atoms' spin on one Te and two Se, its 3 nearest Se (at first 2.32 Å away) move about 0.05 Å inwards, and its nearest Te (at first 2.52 Å away) moves about 0.2 Å inwards. At a charge of −1, with one unpaired electron and 43% of the atoms' spin on one Te and two Se, its 3 nearest Se (at first 2.32 Å away) move by under 0.05 Å on average, and its nearest Te (at first 2.52 Å away) moves about 0.2 Å inwards. At a charge of +1, with one unpaired electron and 75% of the atoms' spin on one Te and three Se, one Te atom nearby moves 2.4 Å, into the empty site, and then has 3 Se at 2.67 to 2.73 Å. At a charge of +2, one Te atom nearby moves 2.1 Å, into the empty site, and then has 3 Se at 2.62 to 2.65 Å.", "Each charge's spin was chosen at a k-point that splits degenerate levels, and in PBEsol unless another came close there, so a higher one may be the true one. At a charge of +1 and +2 it has in effect become Te on Si's site beside a vacancy of Te. No barrier to that change was calculated, so a plain vacancy may persist, with other levels. Only the nearest neighbours are listed, so longer bonds may be left out."]}, "run_times": {"this_property": ["Our DFT code, r²SCAN single point (8 atoms, 60 k-points): 6 s on 4 vCPUs (AMD EPYC 9R45).", "Our DFT code, HSE06 single point with band energies (8 atoms, 75 k-points, bands at 3 k-points): 87 s on 16 vCPUs (Intel Xeon 6975P-C).", "Our DFT code, r²SCAN single point with band energies (8 atoms, 5×5×5 k-mesh, bands at 4 k-points): 13 s on 4 vCPUs (Intel Xeon 6975P-C).", "Our DFT code, r²SCAN DFPT Γ-point phonons, permittivity and Born charges with their ground state (8 atoms, 200 k-points, further k-points of its own for the field's response): 3.0 min on 16 vCPUs (AMD EPYC).", "pydefect, finite-size charge corrections, 42 runs: 2 to 4 s each on 4 vCPUs, summing to 1.8 min.", "Its runs, timed or not, include those on the perfect crystal, and the semilocal search for the defect's structures."]}}